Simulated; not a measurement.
{"formula": "V5Ge", "space_group": "Cmmm", "property": "magnetic ground state among collinear orders", "method": {"name": "r²SCAN", "program": "dft", "known_error": "On metals of V to Ni other than oxides and halides in our tests, it told rightly whether a magnet has a net moment or is an antiferromagnet in 82 of 96, made strong magnets' net moments 14% too large on average, and gave moments to 13 of 22 that have no magnetic order. Its competing phases and elements may have used any of our builds. Put on one zero, their energies agreed within 0.13 meV per atom in nine of ten, but about one magnetic run in fifty ended in another state."}, "notes": ["The moments are spins alone, and a site's is that within a sphere whose radius is about 0.4 of its atom's shortest bond.", "A label such as V1 counts that element's sites, in the structure's order.", "Plain r²SCAN's moments in the antiferromagnetic metals that we tested were about right where the measured ones are large, but 1 to 2 μB too high where those are about 2 μB or less. Plain r²SCAN also gives moments, small or large, to many metals that have no magnetic order."], "caution": "Some of these results are doubtful; see the notes after them.", "structure": {"cell": {"a": 4.134, "b": 12.349, "c": 3.143}, "sites": [["V", "2a", 0, 0, 0], ["V", "4i", 0, 0.3278, 0], ["V", "4j", 0, 0.161, 0.5], ["Ge", "2c", 0.5, 0, 0.5]], "relaxed_in": "r²SCAN", "starting_structure": "a calculated one from the Alexandria database"}, "values": {"magnetic_order": "antiferromagnetic", "kind_of_order_is_decided_in_this_method": false, "net_moment_μB_per_formula_unit": 0.0, "site_moments_μB": {"V1": [0.56, -0.56], "V2": [0.5, -0.5]}, "list_of_orders": [{"order": "the ground state's order (spins opposed in all of the V2–V2 pairs at 2.81 Å and all of the V1–V1 pairs at 3.14 Å)", "energy_meV_per_magnetic_atom": -1.7}, {"order": "no moments", "energy_meV_per_magnetic_atom": 0}]}, "ground_state": {"method": "r²SCAN", "program": "dft", "energy_above_hull_meV_per_atom": 48}, "notes_on_the_results": {"notes": ["By their coarse meshes of k-points, the list's energies can be several meV off.", "The magnetic order is undecided, since the lowest states are too close to rank with confidence. The values are for one of them. Spins are opposed in all of the V2–V2 pairs at 2.82 Å and in all of the V1–V2 pairs at 2.97 Å. Only some starts reach its moments, and DFT often gives such a metal moments that the real one lacks, so this one's may not be real.", "This is the lowest state found from 15 collinear starts. The list's distances and energies, per magnetic atom, are from rougher runs with fewer k-points, on the structure relaxed from parallel spins. With the two compared states relaxed and with the full k-points, this state lies 1.5 meV per magnetic atom below the state without moments. The atoms that count as magnetic here are 3/5 of the V."]}}